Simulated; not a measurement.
{"formula": "C14H14MoO6", "space_group": "P-1", "property": "band gap", "method": {"name": "HSE06, without phonons or spin–orbit coupling, but for the values that name the coupling", "program": "dft", "known_error": ""}, "notes": ["Coordinates of k are in the reciprocal axes of the conventional cell."], "values": {"band_gap_eV": 3.47, "gap_type": "indirect, but nearly direct", "valence_top_at": "zone-boundary point k = (0, 0.5, 0)", "conduction_bottom_at": "zone-boundary point k = (0.5, 0, 0.5)", "least_direct_gap_eV": 3.49, "least_direct_gap_at": "zone-boundary point k = (0, 0.5, 0)", "band_gap_with_spin_orbit_eV": 3.47}, "structure": {"cell": {"a": 7.227, "b": 9.645, "c": 10.385, "alpha": 84.69, "beta": 77.59, "gamma": 74.7}, "sites": [["Mo", "2i", 0.1742, 0.286, 0.2316], ["H", "2i", -0.0165, 0.0765, 0.3822], ["H", "2i", 0.0919, 0.8547, 0.8403], ["H", "2i", 0.0761, 0.3058, 0.7519], ["H", "2i", 0.1061, 0.1185, 0.7342], ["H", "2i", 0.1315, 0.7607, 0.2494], ["H", "2i", 0.2392, 0.0233, 0.4034], ["H", "2i", 0.2638, 0.556, 0.0818], ["H", "2i", 0.3065, 0.517, 0.336], ["H", "2i", 0.3473, 0.0049, 0.155], ["H", "2i", 0.3469, 0.7795, 0.3774], ["H", "2i", 0.4002, 0.8836, 0.8641], ["H", "2i", 0.44, 0.3087, 0.9609], ["H", "2i", 0.4452, 0.1468, 0.6513], ["H", "2i", 0.4181, 0.3254, 0.6996], ["C", "2i", 0.0092, 0.2156, 0.7799], ["C", "2i", 0.012, 0.3226, 0.4051], ["C", "2i", 0.0633, 0.5955, 0.8199], ["C", "2i", 0.0633, 0.1327, 0.1219], ["C", "2i", 0.1236, 0.1419, 0.9779], ["C", "2i", 0.1363, 0.0685, 0.3392], ["C", "2i", 0.1987, 0.0577, 0.2012], ["C", "2i", 0.3408, 0.459, 0.1273], ["C", "2i", 0.3624, 0.4392, 0.2601], ["C", "2i", 0.4361, 0.3281, 0.0622], ["C", "2i", 0.473, 0.2944, 0.2778], ["C", "2i", 0.4677, 0.7755, 0.6006], ["C", "2i", 0.4813, 0.7735, 0.8457], ["C", "2i", 0.4959, 0.2447, 0.6274], ["O", "2i", 0.0328, 0.8038, 0.0787], ["O", "2i", 0.0819, 0.6546, 0.4897], ["O", "2i", 0.2013, 0.5203, 0.8518], ["O", "2i", 0.2905, 0.1073, 0.9147], ["O", "2i", 0.3575, 0.8947, 0.5951], ["O", "2i", 0.4512, 0.3077, 0.5031]], "relaxed_in": "r²SCAN+rVV10", "starting_structure": "a measured one from the Crystallography Open Database"}, "ground_state": {"method": "r²SCAN+rVV10", "program": "dft", "energy_above_hull_meV_per_atom": 267, "band_gap_eV": 2.63, "magnetic_order": "none"}, "notes_on_the_results": {"notes": ["Spin–orbit coupling doesn't change the gap in r²SCAN on this structure, and so is taken not to change HSE06's.", "The remaining notes are on the crystal's structure and ground state.", "Its volume ends 5% smaller than in the measured structure from which it began. The calculation leaves out thermal and zero-point expansion."]}, "run_times": {"this_property": ["HSE06 single point with band energies (70 atoms, 18 k-points, bands at 7 k-points): 56 s on 32 vCPUs (Intel Xeon).", "r²SCAN single point, 2 runs (70 atoms): 19 s (18 k-points) and 37 s (60 k-points) on 16 vCPUs (Intel Xeon).", "r²SCAN single point with band energies, 2 runs (70 atoms, 18 k-points): 16 s (bands at 59 k-points) and 67 s (bands at 96 k-points) on 16 vCPUs.", "r²SCAN+SOC single point with band energies (70 atoms, 18 k-points, with a search for the band edges over many further k-points): 99 s on 16 vCPUs (Intel Xeon).", "Together these used 93 vCPU-minutes.", "Of these, the runs added for a study of the band edges with spin–orbit coupling (methods run: r²SCAN, r²SCAN+SOC) used 63 vCPU-minutes.", "A calculation may also rest on runs that weren't added for it."]}}